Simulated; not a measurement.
{"formula": "RbTl2BiBr6", "space_group": "R3", "property": "effective masses", "method": {"name": "r²SCAN+rVV10 without spin–orbit coupling or phonons, as the bare bands' conductivity masses, averaged over each edge's carriers at 300 K", "program": "The DFT code and BoltzTraP2 26.3.1"}, "notes": ["A carrier's mass is the harmonic mean over directions.", "The distance to the next band is the least at one k-point, among the states within 0.1 eV of the edge.", "A density-of-states mass gives the effective density of states at 300 K, and can lie under the conductivity mass where a band isn't parabolic.", "Spin–orbit coupling on its heavy atoms can change the masses markedly.", "Coordinates of k are in the reciprocal axes of the conventional cell.", "The remaining notes are on the crystal's structure and ground state.", "Without spin–orbit coupling, the gap in r²SCAN+rVV10 of a compound of Pb, Bi or Po can be far wider than the real one, as it is in PbTe and Bi₂Te₃.", "With spin–orbit coupling a gap in r²SCAN+rVV10 is usually too narrow, so it needn't be nearer the real one than the gap without."], "caution": "Some of these results are doubtful; see the notes after them.", "values": {"electron_mass_mₑ": 2.0, "electron_masses_by_direction_mₑ": {"in the ab plane": 1.9, "along c": 2.2}, "electron_density_of_states_mass_mₑ": 1.8, "effective_density_of_conduction_states_at_300_K_per_cm3": 6e+19, "conduction_bottom_at": "zone-boundary point k = (0, 0, 1.5)", "distance_to_the_next_conduction_band_eV": 0.35, "hole_mass_mₑ": 4.2, "hole_masses_by_direction_mₑ": {"in the ab plane": 2.9, "along c": 30}, "hole_density_of_states_mass_mₑ": 5.1, "effective_density_of_valence_states_at_300_K_per_cm3": 2.9e+20, "valence_top_at": "Γ", "distance_to_the_next_valence_band_eV": 0.07}, "structure": {"cell": {"a": 8.315, "c": 19.325}, "sites": [["Rb", "3a", 0, 0, 0], ["Tl", "3a", 0, 0, 0.2182], ["Tl", "3a", 0, 0, 0.7398], ["Bi", "3a", 0, 0, 0.5195], ["Br", "9b", -0.0051, 0.7302, 0.613], ["Br", "9b", 0.0653, 0.3501, 0.1086]], "relaxed_in": "r²SCAN+rVV10", "starting_structure": "a calculated one from the Alexandria database"}, "ground_state": {"method": "r²SCAN+rVV10", "program": "dft", "energy_above_hull_meV_per_atom": 61, "magnetic_order": "none"}, "notes_on_the_results": {"notes": ["HSE06 puts the valence top at zone-boundary point k = (0, 0, 1.5), so the holes' masses may differ from these.", "With spin–orbit coupling the valence top is at a point near k = (0, 0, 0.25), so the holes' masses may differ from these.", "The remaining notes are on the crystal's structure and ground state.", "The crystal's relaxation moved far from the starting structure."], "on_the_method": {"known_error": "We have no test on bands as narrow as its holes', whose masses depend strongly on the functional, and whose real carriers often hop as small polarons."}}, "run_times": {"this_property": ["r²SCAN+rVV10 single point with band energies (10 atoms, 3×3×3 k-mesh, bands at 23 k-points): 25 s on 4 vCPUs (Intel Xeon).", "r²SCAN+rVV10 single point with band energies, 4 runs (10 atoms, 3×3×3 k-mesh): from 11 s (bands at 177 k-points) to 57 s (bands at 320 k-points) on 16 vCPUs, summing to 2.1 min.", "BoltzTraP2, band interpolation and Boltzmann transport (10 atoms, 6 bands, 295 irreducible k-points): 4 s on 4 vCPUs (AMD EPYC).", "Together these used 35 vCPU-minutes."]}}